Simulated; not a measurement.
{"formula": "Y3Pt2Zn9", "space_group": "Immm", "property": "optical response and colour of a metal", "method": {"name": "r²SCAN", "program": "dft", "known_error": "In our tests on 21 metals, its reflectance near 633 nm missed the measured one by 4 percentage points in the median, but by 19 to 28 in copper, TiN and AuAl₂, and in an earlier test by 38 in VN."}, "notes": ["The spectrum is that of independent particles, without local fields or spin–orbit coupling. The free electrons' damping isn't calculated, but taken as 0.1 eV. The transitions between bands are smeared by 0.1 eV, and their lifetimes, which would smooth peaks and dips, are left out.", "A reflectance is a flat surface's at normal incidence, and the colour is that of its mirror reflection in daylight. They and ε are means over polarisations. The film is free-standing and has that mean ε, and the sunlight is AM1.5G. The sphere is far smaller than the wavelength, and a value for a range is a mean over photon energy.", "The lowest plasmon is taken as the first energy at which ε₁ rises through zero with an ε₂ under 2, or under 5 if that zero is sharp. The strongest peak of energy loss can lie far higher. Over 8 eV ε₁ often grazes zero, so the plasmon can be many eV wide, and another zero could have counted. Its energy hasn't been tested against measurement."], "structure": {"cell": {"a": 4.225, "b": 8.858, "c": 12.977}, "sites": [["Y", "2a", 0, 0, 0], ["Y", "4i", 0, 0, 0.31], ["Pt", "4h", 0, 0.2087, 0.5], ["Zn", "2d", 0.5, 0, 0.5], ["Zn", "8l", 0, 0.2794, 0.1288], ["Zn", "8l", 0, 0.3594, 0.3278]], "relaxed_in": "r²SCAN", "starting_structure": "a calculated one from the Alexandria database"}, "values": {"unscreened_plasma_energy_of_free_electrons_eV": 3.71, "least_unscreened_plasma_energy_over_polarisations_eV": 2.81, "polarisation_of_plasmon_and_onset": "along a", "lowest_plasmon_eV": 13.64, "interband_onset_eV": null, "reflectance_percent": {"450 nm": 53, "550 nm": 59, "633 nm": 63, "650 nm": 64}, "permittivity_at_633_nm": {"ε1": -8.8, "ε2": 16}, "interband_ε2": {"0.5 eV": 101, "0.75 eV": 62, "1 eV": 47, "1.25 eV": 37, "1.5 eV": 25, "2 eV": 15, "3 eV": 9.1, "5 eV": 8.0}, "plasmonic_quality_−ε1/ε2_at_633_nm": 0.55, "colour_CIELAB": {"L*": 81, "a*": 2, "b*": 6, "C*": 6}, "sunlight_absorbed_by_an_opaque_piece_percent": 35, "daylight_through_a_10_nm_film_percent": 31, "width_of_hyperbolic_range_eV": 0.0, "absorption_of_a_small_sphere_in_water_um2_per_um3": {"400 to 700 nm": 22, "700 to 1350 nm": 4.2}, "mean_interband_ε2_from_800_to_2500_nm": 51}, "ground_state": {"method": "r²SCAN", "program": "dft", "energy_above_hull_meV_per_atom": 39, "magnetic_order": "none"}, "notes_on_the_results": {"notes": ["The free electrons' plasma energy is 3.71 eV (4.8 along a, 3.2 along b and 2.8 along c). The plasmon is given for light polarised along a, where the crystal conducts best. That polarisation's ε₁ first rises through zero at 3.45 eV, but with an ε₂ of 5.9 that is too damped to count as a plasmon. The lowest zero that is sharp, or has little loss, is the plasmon at 13.64 eV.", "For light polarised along a, the ε₂ of the transitions between bands is already over 1 at 0.3 eV, the lowest energy that is looked at, so no onset is given. A clear window, in which it stays under 1 just above the plasmon, is looked for only where the plasmon lies under 5 eV.", "At 633 nm, depending on the polarisation, it reflects 66% along a, 66% along b and 57% along c, a contrast of 9 points.", "The absorption of a small sphere of it in water has no strong, clear peak between 0.5 and 5 eV, but rises to 62 μm² per μm³ by 5 eV. The sphere's plasmon needs ε₁ near −3.5 and a small ε₂.", "From 3.27 eV to 4.87 eV, ε₁ is negative for one polarisation and positive for another. But to count as hyperbolic it has to be larger in size than ε₂ in both, and no such range is 0.05 eV wide. Within that stretch it comes nearest at 3.64 eV, where ε is 1.1 + 7.3i along a, −2.8 + 8.3i along b and 2.4 + 10i along c."]}, "run_times": {"this_property": ["r²SCAN single point with independent-particle optics (14 atoms, 288 k-points, 144-point k-mesh for the optics, 188 bands, k·p interpolation between the k-points): 2.9 min on 4 vCPUs (AMD EPYC)."]}}